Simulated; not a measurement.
{"formula": "Ba2SrWO6", "space_group": "R-3", "property": "electric field gradients and quadrupole couplings", "method": {"name": "r²SCAN", "program": "dft", "known_error": "In our tests on 74 crystals, 83 quadrupole couplings of various elements lay typically 10% from the measured ones, and within 25% four times in five, though small ones can be far off."}, "notes": ["The gradients are for atoms at rest. Vzz is the tensor's principal value of largest size. A coupling is the size of eQVzz/h, for the isotope's tabulated quadrupole moment Q (Stone, IAEA, INDC(NDS)-0833, 2021).", "Spin–orbit coupling is left out, which can move the gradients at and beside W. In our tests it moved some heavy elements' by next to nothing, and Bi's in Bi₂Se₃ by over half.", "We haven't compared a gradient at W with measurement, so the known error doesn't cover it.", "The remaining notes are on the crystal's structure and ground state.", "In a wide-gap oxide of Ti, V, Nb, Ta, Mo or W, the gap in r²SCAN is typically 0 to 15% below the measured edge of absorption, by our tests."], "caution": "Some of these results are doubtful; see the notes after them.", "structure": {"cell": {"a": 6.124, "c": 14.635}, "sites": [["Ba", "6c", 0, 0, 0.2525], ["Sr", "3a", 0, 0, 0], ["W", "3b", 0, 0, 0.5], ["O", "18f", 0.0443, 0.4613, 0.2426]], "relaxed_in": "r²SCAN", "starting_structure": "a calculated one from the Materials Project"}, "values": {"sites": {"Ba": {"Vzz_1e21_V_per_m2": 5.54, "asymmetry": 0.0, "isotope": "137Ba", "quadrupole_coupling_size_MHz": 31.6, "highest_NQR_line_MHz": 15.8}, "Sr": {"Vzz_1e21_V_per_m2": 3.46, "asymmetry": 0.0, "isotope": "87Sr", "quadrupole_coupling_size_MHz": 25.5, "highest_NQR_line_MHz": 4.25}, "W": {"Vzz_1e21_V_per_m2": 1.01, "asymmetry": 0.0}, "O": {"Vzz_1e21_V_per_m2": -0.73, "asymmetry": 0.82, "Vzz_axis": "at 57° to its shortest bond (to W)", "isotope": "17O", "quadrupole_coupling_size_MHz": 0.453, "highest_NQR_line_MHz": 0.124}}}, "ground_state": {"method": "r²SCAN", "program": "dft", "energy_above_hull_meV_per_atom": 0, "magnetic_order": "none"}, "notes_on_the_results": {"notes": ["By Löwdin's projections, O's p orbital along the axis of Vzz holds 1.66 electrons, and the two across it 1.65 each on average. These counts move charge from anions to cations, so they compare only between sites with like neighbours, and to about 0.03 electron. So small an imbalance says little about the gradient.", "Where the asymmetry is near 1, Vzz's sign and axis say little."]}, "run_times": {"this_property": ["r²SCAN single point with electric field gradients (10 atoms, 6×6×6 k-mesh): 5 s on 4 vCPUs (AMD EPYC).", "r²SCAN single point (10 atoms, 6×6×6 k-mesh): 6 s on 4 vCPUs (AMD EPYC).", "Together these used 44 vCPU-seconds."]}}